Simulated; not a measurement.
{"formula": "PaIrAl5", "space_group": "P4/mmm", "property": "Bader charges", "method": {"name": "r²SCAN, with Bader's analysis of the density", "program": "our DFT code", "known_error": "In our tests on over 100 crystals, our DFT code's and VASP's mean charges of an element differed by 0.01 e in the median, and by about 0.3 e at most, in perchlorates, where our DFT code's match a calculation with all the electrons."}, "notes": ["Sites are numbered by element in the order of the structure's list, and are given only where an element's atoms differ by 0.05 e or more.", "A Bader charge is not an oxidation state: in a salt it's usually smaller, and in an alloy it also counts how the atoms share the space.", "Our own script averages the atoms' charges, and gives any maximum of the density on a bond between two like atoms of a non-metal or metalloid to those atoms.", "Electrons between the atoms, as in an electride, count as an atom's unless the density has a maximum there.", "The values leave out spin–orbit coupling.", "The remaining notes are on the crystal's structure and ground state.", "Few compounds of Pa have been made, so a missing competing phase is likelier than usual.", "DFT can miss strong correlation in the 5f bands of protactinium, so the real states at the Fermi level may be quite different."], "structure": {"cell": {"a": 4.301, "c": 6.914}, "sites": [["Pa", "1a", 0, 0, 0], ["Ir", "1b", 0, 0, 0.5], ["Al", "1c", 0.5, 0.5, 0], ["Al", "4i", 0, 0.5, 0.3054]], "relaxed_in": "r²SCAN", "starting_structure": "a calculated one from the Alexandria database"}, "values": {"mean_charges_e": {"Pa": 0.84, "Ir": -5.04, "Al": 0.84}, "charges_of_unlike_sites_e": {"Al1": -0.22, "Al2": 1.11}, "mean_basin_volumes_Å3": {"Pa": 23.1, "Ir": 40.8, "Al": 12.8}}, "ground_state": {"method": "r²SCAN", "program": "our DFT code", "energy_above_hull_meV_per_atom": 0, "magnetic_order": "none"}, "run_times": {"this_property": ["Our DFT code, r²SCAN single point with Bader charges (7 atoms, 640 k-points): 28 s on 4 vCPUs (Intel Xeon)."]}}